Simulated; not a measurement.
{"formula": "YNi6Si6", "space_group": "P-4b2", "property": "surface energy and work function", "of": {"face": "(1 0 1)", "terminations": ["half a plane of Y, with Ni3Si3 at 0.29 Å beneath it as cut", "half a plane of Y, with NiSi2 at 0.21 Å beneath it as cut"]}, "method": {"name": "r²SCAN on a slab", "program": "dft", "known_error": "In our r²SCAN tests, work functions were 0.2 eV too low on average and up to 0.7 (37 faces of 16 crystals), and five elements' mean surface energies within 21% of measurement; compounds' are untested."}, "notes": ["The slab has no spin, so any moment that Ni would take up at the face is left out.", "The surface stress is rough: in our test on one face of a metal, it went from 0.8 to 1.9 N/m with the mesh and the thickness.", "The cut leaves half of one plane on each side, and a face that ends in a whole plane can have very different values.", "The cut breaks 27.0 Ni–Si (2.26 to 2.72 Å), 11.6 Y–Ni (3.07 to 3.26 Å), 11.6 Y–Si (3.04 to 3.30 Å), 7.7 Ni–Ni (2.49 to 2.58 Å) and 7.7 Si–Si (2.39 to 2.59 Å) bonds per nm², for the two new faces together.", "The slab's two sides differ, so its energy and stress are their means, and any pair of numbers is in the order of the terminations.", "The slab is bare and stoichiometric. A learned potential (PET-OMat) chose its cut and starting positions, from which r²SCAN relaxed it, with its middle held. A reconstruction may have been missed, and no other thickness was tried."], "caution": "The crystal's structure or ground state is in some doubt; see the notes after the results.", "structure": {"cell": {"a": 7.674, "c": 11.092}, "sites": [["Y", "2c", 0, 0.5, 0], ["Y", "2d", 0, 0.5, 0.5], ["Ni", "8i", 0.0571, 0.3107, 0.249], ["Ni", "8i", 0.1246, 0.8647, 0.9266], ["Ni", "8i", 0.158, 0.1773, 0.6237], ["Si", "8i", 0.0694, 0.7119, 0.7491], ["Si", "8i", 0.1093, 0.1372, 0.4209], ["Si", "8i", 0.1573, 0.8313, 0.1311]], "relaxed_in": "r²SCAN", "starting_structure": "a calculated one from the Materials Cloud three-dimensional crystals database, as copied in the data set Massive Atomic Diversity", "slab": {"atoms": 104, "thickness_A": 12.6, "surface_cell": {"a": 7.67, "b": 13.49, "gamma": 90.0}}}, "values": {"mean_surface_energy_J_per_m2": 1.89, "work_function_eV": [4.15, 4.34], "mean_tensile_surface_stress_averaged_over_directions_N_per_m": 0.8, "outer_atoms_move_out_from_slab_middle_A": [{"Y": -0.33}, {"Y": -0.28}]}, "ground_state": {"method": "r²SCAN", "program": "dft", "energy_above_hull_meV_per_atom": 0, "magnetic_order": "none"}, "notes_on_the_results": {"notes": ["Another cut of this face gives 1.92 J/m², as the mean of its two sides.", "The remaining notes are on the crystal's structure and ground state.", "Learned potentials relaxed some other structures of this formula and put them higher, and DFT didn't calculate them, so one may still be lower."]}, "run_times": {"this_property": ["The learned potential PET-OMat, first guess at the structure, which DFT may not use (52 atoms): 11 s on 4 vCPUs (AMD EPYC).", "The learned potential PET-OMat, screening and relaxations of candidate slabs, 4 runs: from 1.7 min (at most 112 atoms, 1 face) to 8.7 min (at most 181 atoms, 5 faces) on 16 vCPUs (AMD EPYC), summing to 19 min.", "r²SCAN relaxation in a fixed cell, 6 runs (cell with vacuum): from 2.0 min (52 atoms, 25 k-points, 4 steps) to 9.3 min (104 atoms, 20 k-points, 5 steps) on 16 vCPUs, summing to 27 min.", "r²SCAN single point, 9 runs: from 49 s (52 atoms, 64 k-points, cell with vacuum) to 10 min (104 atoms, 40 k-points, cell with vacuum) on 16 vCPUs, summing to 45 min.", "Together these used 24 vCPU-hours.", "These runs were for 6 cuts of its faces together."]}}